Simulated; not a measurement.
{"formula": "Ho3ReB7", "space_group": "Cmcm", "property": "a calculation that gave no result", "of": {"calculation": "a search for hops in a learned potential", "settings": {"ion": "B", "by": "interstitial"}}, "method": {"name": "a search for hops in a learned potential, for the crystal as relaxed in r²SCAN", "program": "UPET 0.3.1, and our DFT code"}, "notes": ["The remaining notes are on the crystal's structure and ground state.", "Ho is calculated as trivalent, with its 4f electrons held in the core, so their moment and levels are left out. Its PAW file is pslibrary's, regenerated with an added f projector that was set by agreement with VASP."], "caution": "The crystal's structure or ground state is in some doubt; see the notes after the results.", "structure": {"cell": {"a": 3.515, "b": 15.692, "c": 9.309}, "sites": [["Ho", "4c", 0, 0.2421, 0.25], ["Ho", "8f", 0, 0.1051, 0.5597], ["Re", "4c", 0, 0.0531, 0.25], ["B", "4c", 0, 0.456, 0.25], ["B", "8f", 0, 0.2727, 0.5342], ["B", "8f", 0, 0.368, 0.6504], ["B", "8f", 0, 0.4797, 0.5955]], "relaxed_in": "r²SCAN", "starting_structure": "a calculated one from the Materials Project"}, "ground_state": {"method": "r²SCAN", "program": "our DFT code", "energy_above_hull_meV_per_atom": 0, "magnetic_order_without_4f_moments": "ferromagnetic", "kind_of_order_is_decided_in_this_method": false}, "notes_on_the_results": {"notes": ["No barrier is given for interstitial B in all three directions, since the search in the learned potential failed to reach the saddle of a hop that may decide the barrier. So DFT had no sound path to calculate. The search ran in the learned potential PET-OMat, in a supercell of 66 atoms that repeats every 9.3 Å, with the crystal's lattice held. The interstitial and its saddles were then relaxed again in a cell of 264 atoms (14.1 Å), whose energies are given. The interstitial can rest in several forms. Form A is at (0.25, 0.25, 0.00), with 2 B at 1.51 Å. Form B, which is 0.98 eV higher, is at (0.00, 0.37, 0.25), with 1 B at 1.57 Å and 5 Ho at 2.20 to 2.52 Å. Form C, which is 2.02 eV higher, is at (0.00, 0.67, 0.21), with 2 B at 1.53 to 1.63 Å. Form D, which is 2.64 eV higher, is at (0.00, 0.24, 0.60), with 1 B at 1.54 Å, 3 more B at 2.01 to 2.05 Å and 3 Ho at 2.29 to 2.36 Å. Form E, which is 2.80 eV higher, is a pair of B atoms 1.49 Å apart that share one B4 site. Form F is 2.87 eV higher, G is 2.90 eV higher and H is 3.68 eV higher. Energies are counted from the interstitial's lowest form. The interstitial's lowest hops are one from form A to form A, in which 2 atoms move together, by 1.00 and 1.00 Å, with its saddle at 0.06 eV; one from form A to form A, in which 2 atoms move together, by 2.68 and 1.00 Å, at 2.42 eV; one from form B to form B, of 3.52 Å along a, at 2.60 eV; one from form A to form D, in which 2 atoms move together, by 1.00 and 0.81 Å, at 2.64 eV; one from form D to form D, in which 2 atoms move together, by 2.17 and 2.16 Å, at 2.64 eV. Of 62 candidate hops, 31 were followed to a saddle. The search dropped 10 of the 62 beforehand, for lying over about 5 eV halfway or for sliding to another resting place. As the potential relaxes them, without DFT, the hops that it followed to a saddle cross the crystal in all three directions at 3.08 eV, which is at best an upper limit. That figure doesn't count as a value. As the potential relaxes it, a form of the interstitial has equivalent places 0.7 Å apart, which the search counts as one. No saddle was sought for the step between them, so if the path needs that step, the barrier may be higher. Halfway along, and roughly relaxed by the potential in the smaller cell, 4 hops whose saddles weren't reached lie at 1.88 eV (though its saddle is probably over 2.81), 2.45 eV (though its saddle is probably over 2.81), 2.68 eV (though its saddle is probably over 2.81) and 2.82 eV. The search broke down there, so that is no result. Their bands had their highest images at 2.91 eV, 3.50 eV, 2.97 eV and 2.92 eV when given up, which is no result either. Every barrier, place, length and energy here, but the perfect crystal's, comes from structures that the learned potential relaxed and DFT didn't. Fixed settings of the search for hops, unless a run says otherwise: BFGS relaxes the defect's forms to 0.015 eV/Å or for 150 steps, whichever comes first. Each hop is first relaxed halfway along, in up to 5 of the roomiest ways past the atoms in between. Only hops that may bear on a barrier, and a few more, get a band, by one of those ways. Another way gets one only if its middle lies below that band's top, so a lower way can be missed. A band starts with 5 to 9 images between its ends, and has springs of 1 eV/Å² and the improved tangent. FIRE moves it to 0.3 eV/Å or for 25 steps, and then, with its top image climbing and looser limits for the others, to 0.04 eV/Å or for 80 steps. A band that passes a resting place is split there. A top image that hasn't settled is then moved on its own, by BFGS. A hop is given up if its ends relax to other places, if over 0.12 eV/Å is left on its top image, or if an atom jumps over 2.2 Å between images. In a larger cell BFGS relaxes each form and saddle to 0.01 eV/Å or for 110 steps, with a saddle kept from moving along its unstable mode, or along its band if none is found. It counts as lost there if its fastest atom's distance to one of its 4 nearest neighbours changes by over 0.3 Å. Any band still running 120 minutes into the search is stopped, and so is any relaxation at 180 minutes. Fixed settings of the denser bands in PET-OMat: up to 12 hops that still have no saddle, and may decide the easiest path or the barrier that was asked for, get such bands from two starts, and keep the lower. Those have 7 to 35 images between their ends, whatever number the run has set, and springs of 5 eV/Å². FIRE moves them whole for up to 250 steps, and only then do their top images climb, by BFGS. They are given up 220 minutes into the search, and in this potential the search's other two limits on time are 180 minutes longer than usual. In the supercell the potential has 0.06 eV for the saddle that limits its own easiest path, and on the same structures, with no atom moved, a second potential, MACE-MPA-0, has 0.11 eV.", "The remaining notes are on the crystal's structure and ground state.", "The magnetic order is undecided, since the lowest states are too close to rank with confidence. DFT often gives a metal weak moments, outside its 4f shells, that the real one lacks, so this one's may not be real. In the real crystal, ordered 4f spins can induce such weak moments, and set their order.", "A further run with spin–orbit coupling ended with markedly other moments than the ground state's, which may or may not be the coupling's doing."]}, "run_times": {"this_calculation": ["The learned potential PET-OMat, relaxations and nudged elastic bands for an interstitial's hops, then single points of the smaller cell in MACE-MPA-0 (67 atoms, at least 31 paths, minima and saddles relaxed again with 265 atoms): 4.1 h on 16 vCPUs (AMD EPYC)."]}}